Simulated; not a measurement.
{"formula": "Ti2Cr3Fe", "space_group": "R-3m", "property": "Bader charges", "method": {"name": "r²SCAN, with Bader's analysis of the density", "program": "our DFT code", "known_error": "In our tests on over 100 crystals, our DFT code's and VASP's mean charges of an element differed by 0.01 e in the median, and by about 0.3 e at most, in perchlorates, where our DFT code's match a calculation with all the electrons."}, "notes": ["A Bader charge is not an oxidation state: in a salt it's usually smaller, and in an alloy it also counts how the atoms share the space.", "Our own script averages the atoms' charges, and gives any maximum of the density on a bond between two like atoms of a non-metal or metalloid to those atoms.", "Electrons between the atoms, as in an electride, count as an atom's unless the density has a maximum there.", "The remaining notes are on the crystal's structure and ground state.", "r²SCAN puts the magnetic metals Cr, Fe and Co too low in energy beside many of their compounds, so one that has been made can seem unstable, most of all where that element is among its competing phases.", "r²SCAN can give a metal moments that are too large, or that the real one lacks, and can choose the wrong order."], "caution": "The crystal's structure or ground state is in some doubt; see the notes after the results.", "structure": {"cell": {"a": 4.779, "c": 12.159}, "sites": [["Ti", "6c", 0, 0, 0.3746], ["Cr", "9d", 0.5, 0, 0.5], ["Fe", "3a", 0, 0, 0]], "relaxed_in": "r²SCAN", "starting_structure": "a calculated one from the Alexandria database"}, "values": {"mean_charges_e": {"Ti": 1.27, "Cr": -0.48, "Fe": -1.09}, "mean_basin_volumes_Å3": {"Ti": 10.6, "Cr": 14.4, "Fe": 15.7}}, "ground_state": {"method": "r²SCAN", "program": "our DFT code", "energy_above_hull_meV_per_atom": 137, "magnetic_order": "ferrimagnetic", "kind_of_order_is_decided_in_this_method": false}, "notes_on_the_results": {"notes": ["The remaining notes are on the crystal's structure and ground state.", "The magnetic order is undecided, since the lowest states are too close to rank with confidence.", "In its magnetic order, a distortion strains the crystal by up to 2.5%, which is averaged out in the structure that is given."]}, "run_times": {"this_property": ["Our DFT code, r²SCAN single point with Bader charges (6 atoms, 1,100 k-points, spin-polarised): 54 s on 16 vCPUs (Intel Xeon)."]}}